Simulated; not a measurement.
{"formula": "Cu2MnSiSe4", "space_group": "Pmn2_1", "property": "pair of antisites", "of": {"defect": "Cu and Mn on each other's sites", "charge": 0}, "method": {"name": "r²SCAN supercell, relaxed in a fixed cell", "program": "dft", "known_error": "It wasn't checked against measurement; in our tests larger cells changed it by up to 0.52 eV, and may change it by more where the two atoms aren't neighbours or leave their sites."}, "notes": ["Two nearby atoms of unlike elements, from among Cu, Mn and Si, were exchanged in an antiferromagnetic supercell of 64 atoms that repeats every 12.3 Å, and all atoms were relaxed in the fixed cell.", "Only the neutral defect was calculated, though in a crystal with a gap a charged one may cost less.", "The remaining notes are on the crystal's structure and ground state.", "r²SCAN can choose the wrong magnetic order, or give one to a crystal that really has none."], "caution": "The crystal's structure or ground state is in some doubt; see the notes after the results.", "values": {"energy_to_exchange_two_nearby_atoms_eV": 0.23}, "structure": {"cell": {"a": 7.906, "b": 6.755, "c": 6.498}, "sites": [["Cu", "4b", 0.2521, 0.1765, 0], ["Mn", "2a", 0, 0.6544, 0.0099], ["Si", "2a", 0, 0.3257, 0.5094], ["Se", "2a", 0, 0.3085, 0.1552], ["Se", "2a", 0, 0.6488, 0.6181], ["Se", "4b", 0.2343, 0.161, 0.6314]], "relaxed_in": "r²SCAN", "starting_structure": "a calculated one from the Materials Project"}, "ground_state": {"method": "r²SCAN", "program": "dft", "energy_above_hull_meV_per_atom": 3, "magnetic_order": "antiferromagnetic"}, "notes_on_the_results": {"notes": ["The cheapest pair is Cu–Mn (3.79 Å), whose exchange takes 0.23 eV.", "The mean distance to the atoms that were nearest to each site goes from 2.41 to 2.52 Å with Mn on Cu's site (4 Se) and from 2.55 to 2.44 Å with Cu on Mn's site (4 Se).", "The exchanged atoms' moments: Mn +4.2 μB, against −4.3 on its own site. Each is counted in a sphere whose size follows the atom's shortest bond, so part of a change can come from that. It has a net moment of 10.00 μB. The crystal's gap in r²SCAN is 1.29 eV, and the swap leaves no level deep in it, and no free electrons or holes.", "A learned potential (PET-OMat) gave DFT its first guesses, and found no other low minimum by pushing the atoms around this pair, leaving aside any in which it goes back. Also relaxed: another Cu–Mn (3.79 Å), at the same energy; Cu–Mn (3.91 Å), at the same energy; Cu–Mn (4.02 Å), 0.01 eV higher; another Cu–Mn (4.02 Å), 0.03 eV higher; another Cu–Mn (3.91 Å), 0.04 eV higher; Cu–Mn (4.05 Å), 0.04 eV higher; another Cu–Mn (4.05 Å), 0.04 eV higher. Further pairs were relaxed only with that potential, which puts Mn–Si (3.93 Å), Mn–Si (3.96 Å), Cu–Si (3.99 Å) and 5 more higher, though it can misrank them.", "The remaining notes are on the crystal's structure and ground state.", "Without a U, the gap in r²SCAN of a compound with moments on an open d shell can be several times too narrow."]}, "run_times": {"this_property": ["The learned potential PET-OMat, relaxations of a supercell with an antisite pair (64 atoms, 16 defect positions): 30 s on 16 vCPUs (AMD EPYC).", "r²SCAN relaxation in a fixed cell, 15 runs (64 atoms, 4 k-points, spin-polarised, 4 steps): 52 to 91 s each on 16 vCPUs, summing to 16 min.", "r²SCAN single point, 33 runs (spin-polarised): from 36 s (64 atoms, 4 k-points) to 2.8 min (64 atoms, 16 k-points) on 16 vCPUs, summing to 40 min.", "r²SCAN single point (32 atoms, 8 k-points, spin-polarised): 42 s on 4 vCPUs (AMD EPYC).", "Together these used 15 vCPU-hours.", "Its runs, timed or not, include those on the perfect crystal."]}}